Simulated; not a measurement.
{"formula": "SrMg3(CO3)4", "space_group": "R32", "property": "electronic permittivity and Born charges", "method": {"name": "HSE06 perturbation theory, with the ions held, on the structure from r²SCAN", "program": "dft", "known_error": "In our tests of HSE06 on 19 crystals without moments, the electronic permittivity was typically 2% from the measured one, and at worst 35% too low."}, "notes": ["The indices and the reflectance, at normal incidence, hold well below the gap and above the vibrations, and the polarisability is by Clausius and Mossotti's relation. A single permittivity is a mean over directions, and the single index and the reflectance follow from the mean electronic permittivity. The principal indices are listed lowest first, and the birefringence is their spread.", "Tensors have x along a and y in the plane of a and b, and a Born tensor is that of the atom at its site's listed position, with a row for each direction of the field. An element's sites are numbered in the structure's order.", "The structure's stability wasn't tested in HSE06.", "The remaining notes are on the crystal's structure and ground state.", "The gap in r²SCAN is typically 20 to 30% too narrow, by our tests."], "values": {"electronic_permittivity": 2.58, "refractive_index": 1.61, "principal_refractive_indices": [1.5, 1.659, 1.659], "birefringence": 0.159, "reflectance_below_the_gap": 0.054, "electronic_polarisability_Å3_per_formula_unit": 17.3, "electronic_permittivity_tensor": [[2.75, 0, 0], [0, 2.75, 0], [0, 0, 2.25]], "born_charges_e": [{"site": "Sr", "mean": 2.46, "tensor": [[2.48, 0, 0], [0, 2.48, 0], [0, 0, 2.42]]}, {"site": "Mg", "mean": 2.31, "tensor": [[2.41, 0, 0], [0, 2.39, -0.02], [0, 0.04, 2.14]]}, {"site": "C1", "mean": 2.25, "tensor": [[3.12, 0, 0], [0, 3.12, 0], [0, 0, 0.51]]}, {"site": "C2", "mean": 2.23, "tensor": [[2.97, 0, 0], [0, 3.15, 0.41], [0, 0.25, 0.58]]}, {"site": "O1", "mean": -1.55, "tensor": [[-2.49, 0, 0], [0, -1.24, -0.09], [0, -0.05, -0.92]]}, {"site": "O2", "mean": -1.53, "tensor": [[-2.56, 0, 0], [0, -1.12, -0.16], [0, -0.1, -0.91]]}, {"site": "O3", "mean": -1.52, "tensor": [[-2.46, 0.07, -0.17], [0.07, -1.16, -0.14], [-0.15, -0.17, -0.94]]}]}, "structure": {"cell": {"a": 9.576, "c": 7.902}, "sites": [["Sr", "3a", 0, 0, 0], ["Mg", "9d", 0.5466, 0, 0], ["C", "3b", 0, 0, 0.5], ["C", "9e", 0.4517, 0, 0.5], ["O", "9e", 0.5874, 0, 0.5], ["O", "9e", 0.8654, 0, 0.5], ["O", "18f", 0.0124, 0.2131, 0.1899]], "relaxed_in": "r²SCAN", "starting_structure": "a calculated one from the Alexandria database"}, "ground_state": {"method": "r²SCAN", "program": "dft", "energy_above_hull_meV_per_atom": 13, "magnetic_order": "none"}, "run_times": {"this_property": ["HSE06 single point (20 atoms, 3×3×3 k-mesh): 13 s on 16 vCPUs (AMD EPYC).", "HSE06 DFPT permittivity and Born charges with their ground state (20 atoms, 3×3×3 k-mesh, further k-points of its own for the field's response): 57 s on 16 vCPUs (AMD EPYC).", "Together these used 19 vCPU-minutes."]}}